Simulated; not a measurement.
{"material": "KSbO₃/KNbO₃ on KNbO₃(001)", "family": "junctions of perovskite oxides", "design": {"substrate": "KNbO3", "face": "001", "first": "KSbO3", "second": "KNbO3"}, "method": "PAW at 520 eV. Each layer is relaxed in r²SCAN as a strained bulk crystal. Its band edges are those of a dielectric-dependent hybrid, which is PBE0 with its share of exact exchange set once to the inverse of the layer's electronic permittivity in r²SCAN. r²SCAN adds the shifts from a finer k-mesh and from spin–orbit coupling. The potentials at the atoms of an r²SCAN superlattice line up the two layers, whose middles are held while the interfaces relax, and the barriers are the mean of its two interfaces'.", "check_against_measurements": {"summary": "The barrier for holes was compared with five measured junctions (Schafranek et al., 2011; Treske et al., 2015; Baniecki et al., 2017; Kim et al., 2019; Hoffmann et al., 2026), which are too few for a verdict. Two of the five are photoemission values that their authors think 0.3 and 0.4 eV too small, and two more junctions were left out since laboratories disagree. Its mean error was 0.58 eV in a value, more than the measured values' mean size of 0.34 eV, and 0.43 eV in a change between two junctions, which beats predicting no change (0.73 eV) only through one of the five. Two barriers calculated as 1.1 eV were measured as 0.16 and 0.30 eV, and one calculated as −0.54 eV as 0.15 eV. HSE06, which hadn't been chosen beforehand, did better on the same five, with 0.37 eV in a value and 0.16 eV in a change. The barrier for electrons did worse than predicting no change, with a mean error of 1.2 eV on six junctions, whose values were derived from valence offsets and gaps, or from tunnelling fits that their authors call underestimates (Kim et al., 2017 and 2019; Cho et al., 2021). Alloys and the gaps are unchecked.", "properties": {"barrier for holes": {"bar": "missed, with too few cases, an error in a change of 0.43 eV, against a bar of 0.35 and 0.73 for predicting no change, and an error in a value of 0.58 eV, against a bar of 0.17", "least_change_taken_as_resolved": "0.75 eV"}}, "failed": {"barrier for electrons": "an error in a change of 0.83 eV, against a bar of 0.13 and 0.27 for predicting no change"}}, "no_result": "A layer has next to no gap in r²SCAN, so it has no permittivity to set the hybrid by.", "run_times": ["r²SCAN relaxation of a strained layer in the DFT code, 4 runs (20 atoms): 16 to 65 s each on 16 vCPUs (AMD EPYC, Intel Xeon).", "r²SCAN bands and permittivity of a strained layer in the DFT code, with no result: 12 s on 16 vCPUs (Intel Xeon).", "r²SCAN bands and permittivity of a strained layer in the DFT code (20 atoms): 78 s on 16 vCPUs (Intel Xeon).", "r²SCAN relaxation of the superlattice (120 atoms): 443 s on 16 vCPUs (Intel Xeon)."]}